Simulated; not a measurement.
{"formula": "SrCu4Ga4", "space_group": "I4/m", "property": "orbital make-up of the electronic states", "method": {"name": "r²SCAN, with Löwdin's projections of the states", "program": "our DFT code", "known_error": "In our tests on 61 crystals, our DFT code and VASP agreed within 0.05 eV on a centre and 1 point on a share nine times in ten, but another choice of orbitals often changes a share by 10 to 60% of itself, and typically moves a centre by 0.1 eV, or by 0.3 for an early metal's d and 0.7 for a metal's p."}, "notes": ["Our DFT code projects the states on free atoms' orbitals, made orthogonal by Löwdin's method, and our own script averages over energy, so counts and shares are approximate.", "A shell's centre is the mean energy of the middle 80% of its filled states, over all its element's atoms, and its marks are the means around their 10% and 90% points. Its count includes its share of the bonds, so a formally empty shell has one too.", "Energies are from the Fermi level, and states are counted down to −12 eV, or −17 for Ga 4s and Ga 4p. A shell may have gaps between its marks, so its centre is a mean and needn't be a level. Weight in a distant band can pull a mark far out, and the centre too.", "Densities of states are of both spins, and are converged to about 5%, except beside narrow peaks and in dips. Those at the Fermi level are averaged over about 0.1 eV, so beside a steep edge they take in its tail.", "The rest of the states lies in shells that aren't named, such as most elements' outer s, or in no orbital, as between the atoms. Most metals' empty p shells aren't projected on, so their neighbours' counts and shares take in part of that weight.", "The empty d shell of Sr is projected on for the shares, and not for the counts.", "The d shell of Sr is wide enough to take in part of the neighbours' states, so its weight at the Fermi level can be too high."], "values": {"filled_shells": {"Cu 3d": {"electrons_per_atom": 9.7, "centre_eV": -3.75, "lower_mark_eV": -4.6, "upper_mark_eV": -3.0}, "Ga 4s": {"electrons_per_atom": 1.2, "centre_eV": -6.87, "lower_mark_eV": -10.7, "upper_mark_eV": -1.9}, "Ga 4p": {"electrons_per_atom": 2.6, "centre_eV": -3.8, "lower_mark_eV": -8.4, "upper_mark_eV": -0.9}}, "states_at_the_fermi_level_per_eV_per_atom": 0.17, "mean_states_per_eV_per_atom_in_ranges_from_the_fermi_level": {"−1.5 to 0 eV": 0.26, "−0.3 to 0 eV": 0.1, "0 to 0.3 eV": 0.25, "0 to 1.5 eV": 0.34}, "shares_at_the_fermi_level_percent": {"Ga 4p": 49, "Sr 4d": 20, "Cu 3d": 10, "Ga 4s": 5, "the rest": 16}, "states_at_the_fermi_level_per_eV_per_atom_of_its_element": {"Sr 4d": 0.3, "Cu 3d": 0.038, "Ga 4s": 0.019, "Ga 4p": 0.18}}, "structure": {"cell": {"a": 8.379, "c": 4.512}, "sites": [["Sr", "2a", 0, 0, 0], ["Cu", "8h", 0.2016, 0.3246, 0], ["Ga", "8h", 0.1144, 0.6078, 0]], "relaxed_in": "r²SCAN", "starting_structure": "a calculated one from the Alexandria database"}, "ground_state": {"method": "r²SCAN", "program": "our DFT code", "energy_above_hull_meV_per_atom": 99, "magnetic_order": "none"}, "notes_on_the_results": {"notes": ["Within 1.5 eV of the Fermi level the density of states, per eV and atom and averaged over about 0.1 eV, is highest (0.45) at +0.50 eV. Within 1.5 eV of the Fermi level it is lowest (0.091) at −0.15 eV."]}, "run_times": {"this_property": ["Our DFT code, r²SCAN single point with density of states, 2 runs (9 atoms, 9×9×9 k-mesh, 17×17×17 k-mesh for the density of states): 32 to 55 s each on 16 vCPUs (AMD EPYC).", "Of these, the runs added for the analysis of the shells (methods run: r²SCAN) used 15 vCPU-minutes.", "Of these, the runs added for the analysis of the Fermi level (methods run: r²SCAN) used 8.5 vCPU-minutes.", "A calculation may also rest on runs that weren't added for it."]}}